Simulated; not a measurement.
{"material": "amorphous Ag₁₄Te₈₆", "family": "selector and phase-change alloys", "design": {"base": "Te", "second": "Ag", "second_percent": 14, "third": null, "third_percent": 0, "fourth": null, "fourth_percent": 0}, "nominal_atomic_percent": {"Ag": 14.0, "Te": 86.0}, "method": "The learned potential PET-MAD-S 1.6 cooled 6 melts of about 100 atoms (starting temperature 800 to 900 K) at 6.5 to 7.1 K/ps, under 1 GPa and with its pressure corrected to DFT's, to 45% of their starting temperature, and then to 300 K in a few ps. r²SCAN+rVV10 then relaxed each glass's atoms and volume at 0 K. The melts were cooled under a load, which was chosen to bring six trial glasses near their measured densities. So fast a quench leaves more disorder than a real glass has, and the composition may really crystallise or unmix. VASP then calculated the cells in r²SCAN+rVV10 at one k-point, without spin. A cell counts as relaxed if no force is over 0.15 eV/Å. A learned potential proposes how the ions follow a strain or a field, and directions in which it slides are pinned. That can leave one cell's modulus a fifth too high. The moduli are Voigt's averages, an upper bound. Neighbours are counted within 0.4 Å of the sum of their covalent radii but not across four-membered rings, and their means are over the atoms. The mean bond length averages each kind of bond's median. The formation energy is from the elements' crystals and molecules, whose runs had their own cutoff and k-meshes, with no correction. The electrons' responses are plain r²SCAN's. The spectrum is of independent electrons on a finer mesh, with the empty bands raised by HSE06's shift. Tauc's line is fitted where α is 100,000 to 400,000 per cm. The index is at 1550 nm, from that spectrum alone. The index leaves out the defects' absorption, below the Tauc gap or under 0.25 eV in r²SCAN. A nearly gapless cell's index can be a fifth from the others'.", "check_against_measurements": {"summary": "Against measurements on chalcogenide films and glasses, this method's mean error, and its root-mean-square error in a change, were: density 3% low and 4% (32 cases, and 1 with no value); Young's modulus 14% low and 20% (32 cases); index 7% high and 11% (18 cases); dielectric constant κ 4% high and 24% (8 cases, and 2 with no value); Tauc gap 22% low and 29% (27 cases). Over amorphous materials of all sorts, they were 1% high and 2% for 50 bond lengths, and 1% high and 13% for 53 coordination numbers. Between like materials the Tauc gap did no better than predicting no change. There were too few cases to judge dielectric constant κ. No formation energy or thermal conductivity was compared.", "properties": {"density": {"bar": "met", "least_change_taken_as_resolved": "10%"}, "Young's modulus": {"bar": "missed, with an error in a change of 20%, against a bar of 13% and 44% for predicting no change", "least_change_taken_as_resolved": "22%"}, "refractive index": {"bar": "missed, with an error in a change of 11%, against a bar of 3.5% and 22% for predicting no change", "least_change_taken_as_resolved": "13%"}, "mean bond length": {"bar": "missed, with an error in a change of 2.7% among films, against a bar of 2% and 22% for predicting no change", "least_change_taken_as_resolved": "4%"}, "mean coordination number": {"bar": "missed, with an error in a change of 13% (15% among films), against a bar of 10% and 69% for predicting no change", "least_change_taken_as_resolved": "17%"}}, "failed": {"Tauc gap, between like materials": "an error in a change of 29%, against a bar of 9% and 24% for predicting no change"}}, "density_g_per_cm3": {"mean": 6.333, "standard_error": 0.021, "cells": 6}, "youngs_modulus_gpa": {"mean": 25.252, "standard_error": 1.327, "cells": 5}, "refractive_index": {"mean": 5.5, "standard_error": 0.114, "cells": 4}, "mean_coordination": {"mean": 3.153, "standard_error": 0.018, "cells": 6}, "mean_bond_length_angstrom": {"mean": 2.884, "standard_error": 0.005, "cells": 6}, "formation_energy_ev_per_atom": {"mean": 0.088, "standard_error": 0.002, "cells": 6}, "reuss_lower_bound_on_youngs_modulus_gpa": 22.144, "neighbours": {"Ag": {"Ag": {"number": 0.238, "median_distance_angstrom": 2.954}, "Te": {"number": 4.464, "median_distance_angstrom": 2.852}}, "Te": {"Ag": {"number": 0.727, "median_distance_angstrom": 2.852}, "Te": {"number": 2.174, "median_distance_angstrom": 2.905}}}, "notes_on_the_results": {"remarks": ["Cell 1 gave no response to a field. Its gap in r²SCAN is under 0.25 eV, which is too narrow for a finite field.", "Cell 2 gave no response to a field. Its gap in r²SCAN is under 0.25 eV, which is too narrow for a finite field.", "Cell 2 gave no elastic constants. The learned potential, which proposes the ions' moves, kept sliding into other minima.", "Cell 3 gave no response to a field. Its gap in r²SCAN is under 0.25 eV, which is too narrow for a finite field.", "Cell 4 gave no response to a field. Its gap in r²SCAN is under 0.25 eV, which is too narrow for a finite field.", "HSE06's highest filled and lowest empty levels at Γ, which may be a defect's, lie 0.26, 0.41, 0.32, 0.33 eV apart in the cells. It puts the six levels on each side of the gap 0.18 eV further apart, on average, than r²SCAN does.", "No Tauc gap is given, since the fitted line ends below the cells' lowest transitions.", "The cells' own indices are 5.204, 5.555, 5.689, 5.632, and those cells' mean density is 6.346 g/cm³.", "These cells' mean spectrum absorbs at the index's wavelength (α is about 200,000 cm⁻¹), so that figure is the real part."]}, "run_times": ["melt and quench on the learned potential PET-MAD-S 1.6 (with VASP's single points, to correct its pressure), 6 runs (100 atoms): 5,332 to 8,372 s each on 4 vCPUs (AMD EPYC).", "r²SCAN+rVV10 relaxation in VASP, 6 runs (100 atoms): 1,496 to 5,544 s each on 16 vCPUs (AMD EPYC, Intel Xeon).", "a step, with no result, 4 runs: 108 to 197 s each on 16 vCPUs (AMD EPYC).", "r²SCAN+rVV10 elastic constants in VASP, 5 runs (100 atoms): 1,435 to 2,480 s each on 16 vCPUs (AMD EPYC).", "HSE06 levels in VASP, 4 runs (100 atoms): 291 to 628 s each on 16 vCPUs (AMD EPYC, Intel Xeon).", "r²SCAN optical spectrum in VASP, 4 runs (100 atoms): 926 to 1,501 s each on 16 vCPUs (AMD EPYC).", "r²SCAN+rVV10 elastic constants in VASP, with no result: 270 s on 16 vCPUs (AMD EPYC)."]}